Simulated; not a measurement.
{"formula": "Mg5Sb3", "space_group": "Cm", "property": "orbital make-up of the electronic states", "method": {"name": "r²SCAN+rVV10, with Löwdin's projections of the states", "program": "our DFT code", "known_error": "In our tests on 61 crystals, our DFT code and VASP agreed within 0.05 eV on a centre and 1 point on a share nine times in ten, but another choice of orbitals often changes a share by 10 to 60% of itself, and typically moves a centre by 0.1 eV, or by 0.3 for an early metal's d and 0.7 for a metal's p."}, "notes": ["Our DFT code projects the states on free atoms' orbitals, made orthogonal by Löwdin's method, and our own script averages over energy, so counts and shares are approximate.", "A shell's centre is the mean energy of the middle 80% of its filled states, over all its element's atoms, and its marks are the means around their 10% and 90% points. Its count includes its share of the bonds, so a formally empty shell has one too.", "Energies are from the valence-band top, and states are counted down to −17 eV. A shell may have gaps between its marks, so its centre is a mean and needn't be a level. Weight in a distant band can pull a mark far out, and the centre too.", "The shares of the highest filled and the lowest empty state are means over any states that are degenerate with them. Those within 0.3 eV can differ, since a flatter band nearby can outweigh that state.", "These states are calculated without spin–orbit coupling, which would split Sb 5p.", "The remaining notes are on the crystal's structure and ground state.", "Without spin–orbit coupling, a narrow gap in r²SCAN+rVV10 of a compound of Sb, Te, Hg or Tl can be too wide as well as too narrow."], "caution": "Some of these results are doubtful; see the notes after them.", "structure": {"cell": {"a": 8.202, "b": 13.638, "c": 8.81, "beta": 116.77}, "sites": [["Mg", "2a", 0.0401, 0, -0.1227], ["Mg", "2a", 0.5, 0, 1], ["Mg", "4b", 0.0097, 0.104, 0.5534], ["Mg", "4b", -0.0011, 0.3764, 0.4343], ["Mg", "4b", 0.1584, 0.2948, 0.811], ["Mg", "4b", 0.5526, 0.3238, 0.2119], ["Sb", "2a", 0.6414, 0, 0.7458], ["Sb", "2a", 0.8776, 0, 0.2324], ["Sb", "4b", 0.3076, 0.1561, 0.0734], ["Sb", "4b", 0.286, 0.2373, 0.564]], "relaxed_in": "r²SCAN+rVV10", "starting_structure": "a calculated one from the Alexandria database"}, "values": {"filled_shells": {"Sb 5s": {"electrons_per_atom": 1.8, "centre_eV": -9.48, "lower_mark_eV": -10.2, "upper_mark_eV": -6.7}, "Sb 5p": {"electrons_per_atom": 4.9, "centre_eV": -2.55, "lower_mark_eV": -4.5, "upper_mark_eV": -1.1}}, "shares_within_0.3_eV_of_the_valence_band_top_percent": {"Sb 5p": 46, "Sb 5s": 2, "the rest": 52}, "shares_within_0.3_eV_of_the_conduction_band_bottom_percent": {"Sb 5p": 17, "Sb 5s": 5, "the rest": 78}, "shares_of_the_highest_filled_state_percent": {"Sb 5p": 47, "Sb 5s": 2, "the rest": 50}, "shares_of_the_lowest_empty_state_percent": {"Sb 5p": 12, "Sb 5s": 4, "the rest": 83}}, "ground_state": {"method": "r²SCAN+rVV10", "program": "our DFT code", "energy_above_hull_meV_per_atom": 113, "magnetic_order": "none"}, "notes_on_the_results": {"notes": ["The rest of the states lies in shells that aren't named, such as most elements' outer s, or in no orbital, as between the atoms. At the valence-band top and conduction-band bottom it is so large that the named shells are a poor description. Most metals' empty p shells aren't projected on, so their neighbours' counts and shares take in part of that weight.", "The remaining notes are on the crystal's structure and ground state.", "The crystal's relaxation moved far from the starting structure.", "Another structure of this formula, one built by analogy with a form of Ca₅Sb₃, in space group Pnma, lies 52 meV per atom below the crystal."]}, "run_times": {"this_property": ["Our DFT code, r²SCAN+rVV10 single point with density of states (16 atoms, 100 k-points, 567-point k-mesh for the density of states): 3.0 min on 16 vCPUs (Intel Xeon)."]}}